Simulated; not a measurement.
{"title": "Selective deposition: CoCp(CO)₂ [dicarbonyl(cyclopentadienyl)cobalt] on a layer of the inhibitor SiMe₂(NMe₂)₂ [bis(dimethylamino)dimethylsilane] on methylated amorphous SiO₂ (a model of SiOCH), with 2.8 Si–CH₃ and 1.4 OH per nm²", "layer": {"each_molecule_binds_by": "SiMe₂(NMe₂)₂ + H* → SiC₄H₁₂N* + C₂H₇N", "molecules_in_the_full_cell": 1, "molecules_per_nm2": 0.7, "note": "The layer is taken as given here, whether or not it would form and last at a process's temperature."}, "notation": "A star marks what is bound to the surface, and an inhibitor's group is written as its formula in square brackets.", "series": [{"series": "Selective deposition: CoCp(CO)₂ [dicarbonyl(cyclopentadienyl)cobalt] on a layer of SiMe₂(NMe₂)₂ [bis(dimethylamino)dimethylsilane] on each surface", "what_changes": "the surface"}, {"series": "Selective deposition: each precursor on a layer of SiMe₂(NMe₂)₂ [bis(dimethylamino)dimethylsilane] on methylated amorphous SiO₂ (a model of SiOCH), with 2.8 Si–CH₃ and 1.4 OH per nm²", "what_changes": "the precursor"}, {"series": "Selective deposition: CoCp(CO)₂ [dicarbonyl(cyclopentadienyl)cobalt] on a layer of each inhibitor on methylated amorphous SiO₂ (a model of SiOCH), with 2.8 Si–CH₃ and 1.4 OH per nm²", "what_changes": "the inhibitor"}], "method": {"slab": "The slab was cut from a glass that the learned potential PET-MAD-S 1.6 quenched from the melt, and that r²SCAN+rVV10 relaxed to zero stress. Its lower part is held, and the cut bonds there are capped with H or OH. That potential chose which silanols to condense, and CH₃ then took the place of four of the six OH that were left. One OH lies in the open, and the other is sheltered, on a Si that also bears a CH₃. r²SCAN+rVV10 relaxed that, and found none of a learned potential's annealed forms lower. Learned potentials proposed the layer's packing. For this record DFT relaxed all but the 34 held atoms of the slab's 126 (Si₃₀C₈H₃₁NO₅₆), in a periodic cell of 12.05 by 12.04 Å at 91° (1.45 nm²) that is 30 Å high.", "dft": "Plane-wave PAW DFT, with a cutoff of 540 eV (around which the plane waves fade out), the Γ point alone, Gaussian smearing of 0.01 eV and a dipole correction. Each gas is one molecule in a box, at the same cutoff. Structures were converged on r²SCAN+rVV10's own forces, to 0.05 eV/Å, or at worst 0.1, unless a doubt says otherwise, by our optimiser, in which a learned potential only chooses the next point. Each energy is then a single point with a search for lower electronic states, magnetic ones included. The values in HSE06-D3(BJ), optB88-vdW and rev-vdW-DF2 are such single points on r²SCAN+rVV10's structures, and not those methods' own minima or saddles.", "search": "The structures were proposed by the potential PET-MAD (PET-MAD-S 1.6, learned from r²SCAN without spin), with D3(BJ) added. For binding, the whole precursor was dropped on the layer from up to 32 starts, and the lowest were briefly annealed with the layer. A reaction's own start counts as bound too, unless the potential's way in to it has a hump that would hinder it. A lower start behind such a hump is noted, or listed as a reaction if it binds by over 1.8 eV. Each search's energies count from the lowest, in DFT, of a few forms of the layer alone, among them any lower one that it had itself made. These reactions were searched, unless a note says otherwise: the sort that is fastest on the clean face and up to two others, at the roomiest places that the layer leaves, and the likeliest of a few sorts of attack on the inhibitor. For each, the precursor was lowered into the layer from up to 32 starts, held with its bonds half made, and annealed. The lowest structures were climbed to saddles, or scanned along those bonds. Where the top was low, the precursor was also drawn back out by stages, to look for a higher point on its way in. DFT then converged the best path's top and its products, but didn't follow the path between them. A saddle has a negative curvature in DFT along the reacting bonds, and may have soft unstable motions besides. Where none was reached, the top is a structure that springs held, without the springs' energy, which can lie above or below the true saddle. Where the way in has a top too, the values are for the one whose free energy at 500 K is estimated to be higher, and each rate takes whichever is higher by its own method and temperature. A second learned potential also annealed some of the best structures, and its structure is used where DFT found that clearly lower. A lower pose or path, or another reaction altogether, may exist.", "warnings": "The optimiser's points go through the program's interface for dynamics, which can warn of a trajectory's energy whenever the search jumps to an unrelated structure. A real change of electronic state at a given structure shows against its single point, and is then listed as a doubt.", "states": "All of these are r²SCAN+rVV10's, unless a key names another method. An atom's number is its place in the cell, and a bonded neighbour is any atom within about 1.3 times the sum of the covalent radii, which at a saddle can be a mere contact. Energies count from the surface before the step, with any arriving gas far away. Atoms' moments are Hirshfeld's. A slab's gap and edges are those of the whole thin slab at its k-points, surface states and underside included, so they aren't the material's own. The dipole is the whole cell's, and is positive where its positive end is on top. The room above a site is the mean distance to the inhibitors' nearest heavy atom from points 1.5, 3 and 4.5 Å above it, each counted up to 6 Å. Positions are those of the precursor and the atoms that hold it, with the vacuum along +z.", "rates": "Rates are by transition-state theory, from each named method's energies on r²SCAN+rVV10's structures, with a value for each temperature. The spread is the range of the methods' logarithms. rev-vdW-DF2 and optB88-vdW are close kin, so their agreement shows little. Gases are ideal, with their translation, rigid rotation, symmetry number and spin. Estimated vibrations come from a rule of ours, which turns a gas's rigid motions into soft vibrations and is fitted to calculated ones, so their prefactors are only typical ones. On 919 calculated states, most of them outside that fit, it misses the free energy's thermal part by 12% on average (about 13-fold in a rate at 280 °C), and by far more with bulky ligands, so it's shifted to match a like calculated state where there is one. For a bulky precursor that is bonded or reacting on an insulator's layer, that shift instead comes from fits of ours to how tightly its structure is held, made on about 4,000 calculated states. With each face left out in turn, they miss those states' thermal part by 5% on average (about threefold in a rate at 250 °C). They're less sure in the most crowded states, and at a top that is no saddle. Every site is taken to cover 0.2 nm², to match the calculated one, to ignore its neighbours and to trap each molecule that strikes it while it's empty. Desorption follows from that by detailed balance. “At once” marks a constant over kT/h, about 10¹³ s⁻¹, where this theory fails and no spread is given. A reaction's rate is how fast an unreacted site is converted for good, if that were its only reaction. A product can fall back until its by-product leaves, or until a further step uses it up, which is assumed to take a second. Only the time that a site spends unreacted is counted, so a rate can exceed that step's. The rate includes the wait for a molecule, so it can't exceed the collisions, and methods that all reach that limit may still differ on the barrier. Tunnelling, other conformers and a weakly bound molecule's free gliding are left out, so the spread isn't the whole error. These are single steps on an ideal face, and not rates of growth."}, "known_errors": ["This method's transition states missed our check against measurements: r²SCAN+rVV10 put 18 of 19, mostly of small molecules on silicon and metals, lower against the gas than experiments do, and was off by 0.38 eV on average (76% of their mean size, or 3.7 decades in a rate at 250 °C), and rev-vdW-DF2 by 0.30 eV (59%). A second check judged r²SCAN+rVV10's mean errors by pass marks that we fixed beforehand. Its measurements are mostly of small molecules, and its desorptions mostly of weakly bound ones, near 200 K. The 55 free-energy barriers to desorption from metals were 22% off, mostly too high, which passes, but is no better than guessing one value for all (rev-vdW-DF2 was 30% off, mostly too low, and misses). Without Au and Ag r²SCAN+rVV10's error is 32%, which would miss. The 31 on bare oxides and graphite were 18% off, which passes (rev-vdW-DF2 was 29% off, and misses). The 20 prefactors of desorption were 1.5 decades off, mostly too high, which only just passes, but is no better than guessing one value for all. The 16 free-energy barriers to a first reaction on metals were 26% off, mostly too low, which misses (rev-vdW-DF2 was 26% off, mostly too low, and misses). The 14 free-energy barriers to a layer's decomposition on metals were 51% off, mostly too high, which misses, and is no better than guessing one value for all (rev-vdW-DF2 was 50% off, and misses). The worst was four times too high, in a perfect layer that left its fragments no free site, and 3 more layers gave no value. The 10 chances that a precursor reacts at a collision were 4.2 decades off, too high in 8, which misses, and is no better than guessing one value for all (rev-vdW-DF2 was 4.0 decades off, too high in 8, and misses). About half of those references are our estimates from the dose that saturates a face, whereas the calculation is for its best site. The 12 chances that H₂ or CH₄ reacts at a collision with a metal were 1.6 decades off, too high in 12, which passes (rev-vdW-DF2 was 1.0 decades off, too high in 10, and passes). The 43 full layers' densities were 27% off, which misses. On metals the outcome was right for 42 of 43 molecules that react on heating, and 18 of 27 that leave whole, which misses. Another 5 of its slowest cases hadn't ended. No rate was checked for a precursor of Mo, Ru or Hf, on a native oxide, or for any precursor on a layer.", "The layer is one packing in a small periodic cell, on an ideal slab, and a missing molecule repeats in every cell. A real layer has a range of gaps, and boundaries and dirt, and can spread aside to make room. A co-reactant can also change it, as by hydrolysing a silane's remaining ligands. So these numbers don't say whether a real film grows. No barrier in a layer has been checked against a measurement.", "Forty cases on layers were searched again, from another seed and with twice the effort. In r²SCAN+rVV10, 76 bound states moved by 0.06 eV on average (5% of the binding), and three were lower by 0.2 to 0.9 eV. 126 reactions' tops moved by 0.15 eV (13% of their mean distance from the gas's level): 12 were lower by 0.2 to 1.3 eV, and 14 higher by 0.2 to 1.0. So the fastest rate at 250 °C moved over a hundredfold on 17 of 75 faces. Both searches share their potentials and their rules for sites, and can miss the same path.", "Outside the rates, energies are electronic ones, extrapolated to no smearing, with no zero-point, thermal or entropy terms and no spin–orbit coupling. They hold for this slab and coverage, and the slab's size wasn't varied for this case.", "These are calculated steps on ideal slabs, and no forecast of whether or where a film grows, even where the methods agree. A rule that we built on such steps called 22 of 50 published cases of selective deposition rightly (44%), where always saying “no selectivity” gets 25.", "The SiOCH slab may not be in its lowest form. "], "doubts": ["This is one patch of 1.5 nm² of one glass, whose sites differ from each other and from other patches'. It has strained small rings, and hollows about 5 Å deep. Its methyls are all on top, where a real low-k film also has them inside, and often pores."], "on_the_full_layer": {"the_layer_alone": {"room_above_the_roomiest_site_Å": 6.0, "gap_eV": {"r²SCAN+rVV10": 3.83, "HSE06-D3(BJ)": 4.71}, "band_edges_from_the_vacuum_eV": {"r²SCAN+rVV10": {"highest_filled": -5.03, "lowest_empty": -1.2}, "HSE06-D3(BJ)": {"highest_filled": -5.71, "lowest_empty": -1.0}}, "dipole_e_Å": 0.03}, "binding": {"value": {"quantity": "adsorption energy of the whole precursor, which is negative where it binds", "eV": {"r²SCAN+rVV10": -0.56, "HSE06-D3(BJ)": -0.61, "optB88-vdW": -0.74, "rev-vdW-DF2": -0.5}, "agreement": "The slab's 4 methods with dispersion agree on the sign, and span 0.24 eV, or 43% of r²SCAN+rVV10's value."}, "held_by": "no bond or hydrogen bond, going by distances", "shortest_distances_Å": {"its H to the face's O": 2.38}, "height_of_its_Co_above_the_undisturbed_layer's_highest_heavy_atom_Å": 0.1, "bader_charge_of_the_bound_molecule_e": 0.0}, "reactions": [{"sort": "exchange of its C₅H₅ with the face's O–H", "equation": "O–H* + CoCp(CO)₂ → O–Co(CO)₂* + CpH", "outcome": "DFT converged a saddle, which in the learned potential leads from the whole precursor to the products. On the way in between the inhibitors, the potential found no hump that lay above both its own top of the reaction and a level 1.1 eV under the gas.", "values": [{"quantity": "energy of the saddle, from the layer and the gas apart", "eV": {"r²SCAN+rVV10": 1.59, "HSE06-D3(BJ)": 1.53, "optB88-vdW": 1.15, "rev-vdW-DF2": 1.51}, "agreement": "The slab's 4 methods with dispersion agree on the sign, and span 0.44 eV, or 28% of r²SCAN+rVV10's value."}, {"quantity": "barrier, from the bound precursor to the saddle", "eV": {"r²SCAN+rVV10": 2.16, "HSE06-D3(BJ)": 2.15, "optB88-vdW": 1.89, "rev-vdW-DF2": 2.02}, "agreement": "The slab's 4 methods with dispersion span 0.27 eV, or 13% of r²SCAN+rVV10's value."}, {"quantity": "that top less the same reaction's on the clean face, each from its own reactants apart, in its own cell and at its own best site, which needn't be the same one", "eV": {"r²SCAN+rVV10": 0.48, "HSE06-D3(BJ)": 0.48, "optB88-vdW": 0.34, "rev-vdW-DF2": 0.39}, "agreement": "The slab's 4 methods with dispersion agree on the sign, and span 0.14 eV, or 29% of r²SCAN+rVV10's value."}, {"quantity": "reaction energy with all the products on the surface, from the layer and the gas apart", "eV": {"r²SCAN+rVV10": 1.12, "HSE06-D3(BJ)": 1.06, "optB88-vdW": 0.63, "rev-vdW-DF2": 1.08}, "agreement": "The slab's 4 methods with dispersion agree on the sign, and span 0.49 eV, or 44% of r²SCAN+rVV10's value."}, {"quantity": "reaction energy with its last product in the gas, from the layer and the gas apart", "eV": {"r²SCAN+rVV10": 2.19, "HSE06-D3(BJ)": 1.95, "optB88-vdW": 1.75, "rev-vdW-DF2": 2.06}, "agreement": "The slab's 4 methods with dispersion agree on the sign, and span 0.44 eV, or 20% of r²SCAN+rVV10's value."}], "states": [{"state": "the reaction's top", "energy_eV": 1.59, "lengths_Å": {"H108–C128": 1.36, "Co127–O107": 1.9, "O107–H108": 1.27, "Co127–C128": 3.02, "Co127–C129": 2.24, "Co127–C130": 2.35, "Co127–C131": 3.17, "Co127–C132": 3.52}, "height_of_its_Co_above_the_undisturbed_layer's_highest_heavy_atom_Å": -1.5, "bonded_neighbours_Å": {"O107": "Si72 1.63, Co127 1.90", "H108": "C128 1.36", "Co127": "C140 1.70, C138 1.72, C129 2.24, C130 2.35, O107 1.90", "C128": "H133 1.08, H108 1.36, C132 1.43, C129 1.45"}, "bader_charges_e": {"O107": -1.42, "H108": 0.44, "Co127": 0.8, "C128": -0.17}, "gap_eV": {"r²SCAN+rVV10": 2.11, "HSE06-D3(BJ)": 3.35}, "dipole_e_Å": -0.04}, {"state": "the products on the surface", "energy_eV": 1.12, "lengths_Å": {"H108–C128": 1.09, "Co127–O107": 1.84, "O107–H108": 2.35, "Co127–C128": 3.17, "Co127–C129": 2.2, "Co127–C130": 2.33, "Co127–C131": 3.22, "Co127–C132": 3.63}, "height_of_its_Co_above_the_undisturbed_layer's_highest_heavy_atom_Å": -1.7, "bonded_neighbours_Å": {"O107": "Si72 1.60, Co127 1.84", "H108": "C128 1.09", "Co127": "C140 1.71, C138 1.72, C129 2.20, C130 2.33, O107 1.84", "C128": "H108 1.09, H133 1.10, C132 1.49, C129 1.50"}, "bader_charges_e": {"O107": -1.45, "H108": 0.1, "Co127": 0.84, "C128": 0.02}, "gap_eV": {"r²SCAN+rVV10": 1.95, "HSE06-D3(BJ)": 3.14}, "dipole_e_Å": 0.04}, {"state": "the surface without what leaves", "energy_eV": 2.19, "lengths_Å": {"Co127–O107": 1.73}, "height_of_its_Co_above_the_undisturbed_layer's_highest_heavy_atom_Å": -2.7, "bonded_neighbours_Å": {"O107": "Si72 1.62, Co127 1.73", "Co127": "C140 1.69, C138 1.71, O107 1.73"}, "bader_charges_e": {"O107": -1.4, "Co127": 0.87}, "gap_eV": {"r²SCAN+rVV10": 1.07, "HSE06-D3(BJ)": 2.84}, "dipole_e_Å": 0.11}]}, {"sort": "loss of its CO to the gas", "equation": "CoCp(CO)₂ → Co(C₅H₅)(CO)* + CO"}, {"sort": "an attack at a lone pair of the inhibitor's N", "equation": "[C₄H₁₂NSi]* + CoCp(CO)₂ → [C₄H₁₂NSi]Co(C₅H₅)(CO)* + CO", "outcome": "DFT converged a saddle, which in the learned potential leads from the whole precursor to the products. On the way in between the inhibitors, the potential found no hump that lay above both its own top of the reaction and a level 1.1 eV under the gas.", "doubts": ["Its by-product was started where a simple model of dispersion holds it well, so it may bind more strongly elsewhere on the surface."], "values": [{"quantity": "energy of the saddle, from the layer and the gas apart", "eV": {"r²SCAN+rVV10": 1.21, "HSE06-D3(BJ)": 1.09, "optB88-vdW": 1.09, "rev-vdW-DF2": 1.31}, "agreement": "The slab's 4 methods with dispersion agree on the sign, and span 0.22 eV, or 18% of r²SCAN+rVV10's value."}, {"quantity": "barrier, from the bound precursor to the saddle", "eV": {"r²SCAN+rVV10": 1.77, "HSE06-D3(BJ)": 1.7, "optB88-vdW": 1.83, "rev-vdW-DF2": 1.82}, "agreement": "The slab's 4 methods with dispersion span 0.13 eV, or 7% of r²SCAN+rVV10's value."}, {"quantity": "reaction energy with all the products on the surface, from the layer and the gas apart", "eV": {"r²SCAN+rVV10": 0.97, "HSE06-D3(BJ)": 0.76, "optB88-vdW": 0.73, "rev-vdW-DF2": 1.01}, "agreement": "The slab's 4 methods with dispersion agree on the sign, and span 0.28 eV, or 29% of r²SCAN+rVV10's value."}, {"quantity": "reaction energy with its last product in the gas, from the layer and the gas apart", "eV": {"r²SCAN+rVV10": 1.19, "HSE06-D3(BJ)": 1.01, "optB88-vdW": 1.06, "rev-vdW-DF2": 1.21}, "agreement": "The slab's 4 methods with dispersion agree on the sign, and span 0.20 eV, or 17% of r²SCAN+rVV10's value."}], "notes": ["In HSE06-D3(BJ) the atoms' moments differ much from r²SCAN+rVV10's in the reaction's top."], "states": [{"state": "the reaction's top", "energy_eV": 1.21, "lengths_Å": {"Co127–N119": 2.13, "Co127–C138": 2.3}, "height_of_its_Co_above_the_undisturbed_layer's_highest_heavy_atom_Å": 0.7, "bonded_neighbours_Å": {"N119": "C120 1.48, C118 1.48, Si109 1.79, Co127 2.13", "Co127": "C140 1.71, C131 2.09, C130 2.15, C132 2.18, C129 2.18, C128 2.20, C138 2.30, N119 2.13", "C138": "O139 1.15, Co127 2.30"}, "bader_charges_e": {"N119": -1.43, "Co127": 0.78, "C138": 0.98}, "moments_muB": {"cell": 0.0, "Co127": 0.14}, "gap_eV": {"r²SCAN+rVV10": 1.35, "HSE06-D3(BJ)": 2.15}, "dipole_e_Å": -0.53}, {"state": "the products on the surface", "energy_eV": 0.97, "lengths_Å": {"Co127–N119": 2.01, "Co127–C138": 6.03}, "height_of_its_Co_above_the_undisturbed_layer's_highest_heavy_atom_Å": 0.5, "bonded_neighbours_Å": {"N119": "C120 1.48, C118 1.48, Si109 1.79, Co127 2.01", "Co127": "C140 1.69, C131 2.02, C130 2.09, C132 2.10, C128 2.11, C129 2.13, N119 2.01", "C138": "O139 1.13"}, "bader_charges_e": {"N119": -1.43, "Co127": 0.66, "C138": 1.21}, "gap_eV": {"r²SCAN+rVV10": 1.65, "HSE06-D3(BJ)": 2.95}, "dipole_e_Å": -0.63}, {"state": "the surface without what leaves", "energy_eV": 1.19, "lengths_Å": {"Co127–N119": 2.01}, "height_of_its_Co_above_the_undisturbed_layer's_highest_heavy_atom_Å": 0.7, "bonded_neighbours_Å": {"N119": "C120 1.48, C118 1.48, Si109 1.79, Co127 2.01", "Co127": "C140 1.69, C131 2.02, C132 2.08, C130 2.10, C128 2.11, C129 2.13, N119 2.01"}, "bader_charges_e": {"N119": -1.43, "Co127": 0.65}, "gap_eV": {"r²SCAN+rVV10": 1.96, "HSE06-D3(BJ)": 2.98}, "dipole_e_Å": -0.61}]}], "rates": {"celsius": [150, 250, 350], "gas_pressure_Pa": 10, "log10_collisions_with_a_site_per_second": [4.3, 4.2, 4.2], "the_whole_molecule": {"vibrations": "estimated", "entropy_of_adsorption_J_per_mol_K_at_250_C_and_1_bar": -175, "desorption": {"log10_prefactor_per_second_at_250_C": 17.2, "arrhenius_activation_energy_eV_at_250_C": {"r²SCAN+rVV10": 0.45, "optB88-vdW": 0.63, "HSE06-D3(BJ)": 0.5}, "log10_rate_constant_per_second": {"r²SCAN+rVV10": [11.8, 12.8, "at once"], "rev-vdW-DF2": [12.5, "at once", "at once"], "optB88-vdW": [9.7, 11.1, 12.1], "HSE06-D3(BJ)": [11.2, 12.4, "at once"], "spread": [2.8, null, null]}}, "log10_share_of_sites_taken_if_it_did_not_react": {"r²SCAN+rVV10": [-7.5, -8.6, -9.3], "rev-vdW-DF2": [-8.2, -9.2, -9.8], "optB88-vdW": [-5.4, -6.9, -7.9], "HSE06-D3(BJ)": [-6.9, -8.1, -8.9], "spread": [2.8, 2.3, 1.9]}}, "reactions": [{"equation": "O–H* + CoCp(CO)₂ → O–Co(CO)₂* + CpH", "vibrations": "estimated", "over_its_transition_state_from_the_bound_molecule": {"log10_prefactor_per_second_at_250_C": 12.8, "log10_rate_constant_per_second": {"r²SCAN+rVV10": [-11.2, -6.6, -3.5], "rev-vdW-DF2": [-9.5, -5.2, -2.3], "optB88-vdW": [-8.0, -4.0, -1.3], "HSE06-D3(BJ)": [-11.0, -6.5, -3.4], "spread": [3.2, 2.6, 2.2]}}, "log10_rate_per_site_per_second_if_it_were_the_only_reaction": {"r²SCAN+rVV10": [-21.3, -16.5, -13.3], "rev-vdW-DF2": [-19.8, -15.3, -12.4], "optB88-vdW": [-16.1, -12.3, -9.8], "HSE06-D3(BJ)": [-18.5, -14.7, -12.3], "spread": [5.2, 4.2, 3.5]}}, {"equation": "CoCp(CO)₂ → Co(C₅H₅)(CO)* + CO"}, {"equation": "[C₄H₁₂NSi]* + CoCp(CO)₂ → [C₄H₁₂NSi]Co(C₅H₅)(CO)* + CO, where the inhibitor's group is in square brackets", "vibrations": "estimated", "over_its_transition_state_from_the_bound_molecule": {"log10_prefactor_per_second_at_250_C": 12.1, "arrhenius_activation_energy_eV_at_250_C": {"r²SCAN+rVV10": 1.73, "rev-vdW-DF2": 1.78, "optB88-vdW": 1.79, "HSE06-D3(BJ)": 1.67}, "log10_rate_constant_per_second": {"r²SCAN+rVV10": [-8.5, -4.6, -1.9], "rev-vdW-DF2": [-9.1, -5.0, -2.3], "optB88-vdW": [-9.3, -5.2, -2.4], "HSE06-D3(BJ)": [-7.7, -4.0, -1.4], "spread": [1.6, 1.2, 1.0]}}, "log10_reverse_rate_constant_per_second": {"r²SCAN+rVV10": [9.3, 9.8, 10.2], "rev-vdW-DF2": [8.5, 9.2, 9.7], "optB88-vdW": [7.9, 8.7, 9.2], "HSE06-D3(BJ)": [8.2, 8.9, 9.4], "spread": [1.4, 1.1, 1.0]}, "desorption_of_its_by_product": {"log10_rate_constant_per_second": {"r²SCAN+rVV10": ["at once", "at once", "at once"], "rev-vdW-DF2": ["at once", "at once", "at once"], "optB88-vdW": [12.4, 13.0, "at once"], "HSE06-D3(BJ)": ["at once", "at once", "at once"]}}, "log10_chance_that_a_colliding_molecule_reacts_before_it_leaves": {"r²SCAN+rVV10": [-20.3, -17.4, -15.4], "rev-vdW-DF2": [-21.6, -18.5, -16.3], "optB88-vdW": [-18.9, -16.3, -14.5], "HSE06-D3(BJ)": [-19.0, -16.3, -14.5], "spread": [2.7, 2.2, 1.8]}, "log10_rate_per_site_per_second_if_it_were_the_only_reaction": {"r²SCAN+rVV10": [-16.1, -13.2, -11.2], "rev-vdW-DF2": [-17.3, -14.2, -12.1], "optB88-vdW": [-14.6, -12.1, -10.3], "HSE06-D3(BJ)": [-14.7, -12.1, -10.3], "spread": [2.7, 2.1, 1.8]}}]}}, "run_times": ["annealing of the layer with the learned potential PET-MAD and D3(BJ) (126 atoms): 526 s on 16 vCPUs (AMD EPYC).", "search for the precursor's poses on the layer with the learned potential PET-MAD and D3(BJ) (141 atoms): 887 s on 16 vCPUs (AMD EPYC).", "search for the precursor's reaction in the layer with the learned potential PET-MAD and D3(BJ), 3 runs (141 atoms): 3,226 to 4,277 s each on 16 vCPUs (AMD EPYC).", "r²SCAN+rVV10 relaxation of a molecule in the DFT code, with the learned potential PET-MAD choosing the steps, 3 runs (2 to 15 atoms): 14 to 67 s each on 8 vCPUs (AMD EPYC).", "r²SCAN+rVV10 single point of a molecule in the DFT code, with a search for lower electronic states, 3 runs (2 to 15 atoms): 18 to 53 s each on 8 vCPUs (AMD EPYC).", "r²SCAN+rVV10 relaxation, with the learned potential PET-MAD choosing the steps, 15 runs (126 to 141 atoms): 32 to 313 s each on 16 vCPUs (AMD EPYC, Intel Xeon).", "anneals by molecular dynamics, and relaxations with a learned potential, and not DFT, 4 runs (141 atoms): 66 to 209 s each on one shared H100.", "r²SCAN+rVV10 single point, with a search for lower electronic states, 13 runs (126 to 141 atoms): 75 to 1,159 s each on 16 vCPUs (AMD EPYC, Intel Xeon).", "r²SCAN+rVV10 search for a saddle in the DFT code, with the learned potential PET-MAD choosing the steps, 7 runs (141 atoms): 89 to 430 s each on 16 vCPUs (AMD EPYC, Intel Xeon).", "rev-vdW-DF2 single point, with a search for lower electronic states, 2 runs (126 to 141 atoms): 65 to 98 s each on 16 vCPUs (AMD EPYC).", "optB88-vdW single point, with a search for lower electronic states, 2 runs (126 to 141 atoms): 63 to 172 s each on 16 vCPUs (AMD EPYC).", "HSE06-D3(BJ) single point, with a search for lower electronic states (126 atoms): 15 s on one H200.", "rev-vdW-DF2 single point of a molecule in the DFT code, with a search for lower electronic states, 3 runs (2 to 15 atoms): 12 to 25 s each on 8 vCPUs (AMD EPYC).", "optB88-vdW single point of a molecule in the DFT code, with a search for lower electronic states, 3 runs (2 to 15 atoms): 10 to 26 s each on 8 vCPUs (AMD EPYC).", "HSE06-D3(BJ) single point of a molecule in the DFT code, with a search for lower electronic states (15 atoms): 11 s on one H100.", "HSE06-D3(BJ) single point of a molecule in the DFT code, with a search for lower electronic states, 2 runs (2 to 11 atoms): 11 to 21 s each on 8 vCPUs (AMD EPYC).", "rev-vdW-DF2 single points on 10 structures in the DFT code, with a search for lower electronic states (141 atoms): 837 s on 16 vCPUs (AMD EPYC).", "optB88-vdW single points on 10 structures in the DFT code, with a search for lower electronic states (141 atoms): 1,473 s on 16 vCPUs (Intel Xeon).", "HSE06-D3(BJ) single points on 10 structures in the DFT code, with a search for lower electronic states (141 atoms): 12,158 s on 16 vCPUs (Intel Xeon).", "HSE06-D3(BJ) single point, with a search for lower electronic states (141 atoms): 604 s on 16 vCPUs (AMD EPYC).", "a run of the DFT code that needed more memory (141 atoms): 1,453 s on 16 vCPUs (AMD EPYC).", "ωB97M-V single point, with a search for lower electronic states (141 atoms): 1,519 s on 32 vCPUs (AMD EPYC)."]}